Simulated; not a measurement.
{"formula": "Ir4ZnAl3", "space_group": "Pmmm", "property": "electric field gradients and quadrupole couplings", "method": {"name": "r²SCAN", "program": "dft", "known_error": "These runs use's own PAW data, which differ from the ground state's."}, "notes": ["The gradients are for atoms at rest. Vzz is the tensor's principal value of largest size. A coupling is the size of eQVzz/h, for the isotope's tabulated quadrupole moment Q (Stone, IAEA, INDC(NDS)-0833, 2021). A site's number counts its element's sites in the structure's order.", "Spin–orbit coupling is left out, which can move the gradients at and beside Ir. In our tests it moved some heavy elements' by next to nothing, and Bi's in Bi₂Se₃ by over half."], "caution": "Some of these results are doubtful; see the notes after them.", "structure": {"cell": {"a": 2.989, "b": 4.239, "c": 8.468}, "sites": [["Ir", "1a", 0, 0, 0], ["Ir", "1c", 0, 0, 0.5], ["Ir", "2r", 0, 0.5, 0.2554], ["Zn", "1f", 0.5, 0.5, 0], ["Al", "1h", 0.5, 0.5, 0.5], ["Al", "2s", 0.5, 0, 0.2473]], "relaxed_in": "r²SCAN", "starting_structure": "a calculated one from the Alexandria database"}, "values": {"sites": {"Ir1": {"Vzz_1e21_V_per_m2": 5.4, "asymmetry": 0.32, "Vzz_axis": "along c", "isotope": "191Ir", "quadrupole_coupling_size_MHz": 107, "highest_NQR_line_MHz": 54.2}, "Ir2": {"Vzz_1e21_V_per_m2": 2.06, "asymmetry": 0.32, "Vzz_axis": "along a", "isotope": "191Ir", "quadrupole_coupling_size_MHz": 40.7, "highest_NQR_line_MHz": 20.7}, "Ir3": {"Vzz_1e21_V_per_m2": 1.35, "asymmetry": 0.74, "Vzz_axis": "along b", "isotope": "191Ir", "quadrupole_coupling_size_MHz": 26.6, "highest_NQR_line_MHz": 14.5}, "Zn": {"Vzz_1e21_V_per_m2": 1.41, "asymmetry": 0.46, "isotope": "67Zn", "quadrupole_coupling_size_MHz": 4.16, "highest_NQR_line_MHz": 1.2}, "Al1": {"Vzz_1e21_V_per_m2": 0.57, "asymmetry": 0.86, "isotope": "27Al", "quadrupole_coupling_size_MHz": 2.02, "highest_NQR_line_MHz": 0.547}, "Al2": {"Vzz_1e21_V_per_m2": 0.07, "asymmetry": 0.84, "isotope": "27Al", "quadrupole_coupling_size_MHz": 0.234, "highest_NQR_line_MHz": 0.064}}}, "ground_state": {"method": "r²SCAN", "program": "dft", "energy_above_hull_meV_per_atom": 7, "magnetic_order": "none"}, "notes_on_the_results": {"notes": ["At Ir2, a coarser mesh of k-points changes the gradient by 11%.", "At Ir3, a coarser mesh of k-points changes the gradient by 12%.", "By Löwdin's projections in the DFT code, Ir1's d orbitals hold 8.32 electrons, and dxy + dx²−y² − (dxz + dyz)/2 − dz² is +0.09, with z along the axis of Vzz; Ir2's d orbitals hold 8.19 electrons, and dxy + dx²−y² − (dxz + dyz)/2 − dz² is 0.00, with z along the axis of Vzz; Ir3's d orbitals hold 8.25 electrons, and dxy + dx²−y² − (dxz + dyz)/2 − dz² is +0.04, with z along the axis of Vzz. These counts move charge from anions to cations, so they compare only between sites with like neighbours, and to about 0.03 electron. A positive imbalance makes Vzz more positive, but uneven p orbitals, which aren't counted, often outweigh it.", "The gradient at Ir1, Ir2 and Ir3 is less sure than the known error says.", "At Zn, Al1 and Al2, a coarser mesh of k-points may change the gradient by up to a quarter, or by 0.04 × 10²¹ V/m² where it is small.", "Where the asymmetry is near 1, Vzz's sign and axis say little.", "The remaining notes are on the crystal's structure and ground state.", "The crystal lies 7 meV per atom above another structure of this formula, one built by analogy with a form of Sc₄ZnAl₃, in space group R-3m."]}, "run_times": {"this_property": ["r²SCAN single point with electric field gradients (8 atoms, 3,528 k-points): 1.9 min on 4 vCPUs (Intel Xeon).", "r²SCAN single point with electric field gradients on a coarser k-mesh as a check (8 atoms, 1,728 k-points): 72 s on 4 vCPUs (Intel Xeon).", "r²SCAN single point (8 atoms, 840 k-points): 25 s on 4 vCPUs (AMD EPYC).", "Together these used 14 vCPU-minutes."]}}